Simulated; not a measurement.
{"formula": "SrCu3Al2", "space_group": "Cmcm", "property": "orbital make-up of the electronic states", "method": {"name": "r²SCAN, with Löwdin's projections of the states", "program": "our DFT code", "known_error": "In our tests on 61 crystals, our DFT code and VASP agreed within 0.05 eV on a centre and 1 point on a share nine times in ten, but another choice of orbitals often changes a share by 10 to 60% of itself, and typically moves a centre by 0.1 eV, or by 0.3 for an early metal's d and 0.7 for a metal's p."}, "notes": ["Our DFT code projects the states on free atoms' orbitals, made orthogonal by Löwdin's method, and our own script averages over energy, so counts and shares are approximate.", "A shell's centre is the mean energy of the middle 80% of its filled states, over all its element's atoms, and its marks are the means around their 10% and 90% points. Its count includes its share of the bonds, so a formally empty shell has one too.", "Energies are from the Fermi level, and states are counted down to −12 eV, or −17 for Al 3p. A shell may have gaps between its marks, so its centre is a mean and needn't be a level. Weight in a distant band can pull a mark far out, and the centre too.", "Densities of states are of both spins, and are converged to about 5%, except beside narrow peaks and in dips. Those at the Fermi level are averaged over about 0.1 eV, so beside a steep edge they take in its tail.", "The rest of the states lies in shells that aren't named, such as most elements' outer s, or in no orbital, as between the atoms. Most metals' empty p shells aren't projected on, so their neighbours' counts and shares take in part of that weight.", "The empty d shell of Sr is projected on for the shares, and not for the counts.", "The d shell of Sr is wide enough to take in part of the neighbours' states, so its weight at the Fermi level can be too high."], "structure": {"cell": {"a": 10.137, "b": 8.082, "c": 5.237}, "sites": [["Sr", "4c", 0, 0.1804, 0.25], ["Cu", "4c", 0, 0.5765, 0.25], ["Cu", "8g", 0.1954, 0.7696, 0.25], ["Al", "8e", 0.2952, 0, 0]], "relaxed_in": "r²SCAN", "starting_structure": "a calculated one from the Alexandria database"}, "values": {"filled_shells": {"Cu 3d": {"electrons_per_atom": 9.8, "centre_eV": -3.31, "lower_mark_eV": -4.1, "upper_mark_eV": -2.5}, "Al 3p": {"electrons_per_atom": 2.9, "centre_eV": -3.09, "lower_mark_eV": -6.6, "upper_mark_eV": -0.5}}, "states_at_the_fermi_level_per_eV_per_atom": 0.41, "mean_states_per_eV_per_atom_in_ranges_from_the_fermi_level": {"−1.5 to 0 eV": 0.38, "−0.3 to 0 eV": 0.42, "0 to 0.3 eV": 0.4, "0 to 1.5 eV": 0.3}, "shares_at_the_fermi_level_percent": {"Al 3p": 37, "Sr 4d": 26, "Cu 3d": 11, "the rest": 25}, "states_at_the_fermi_level_per_eV_per_atom_of_its_element": {"Sr 4d": 0.66, "Cu 3d": 0.095, "Al 3p": 0.46}}, "ground_state": {"method": "r²SCAN", "program": "our DFT code", "energy_above_hull_meV_per_atom": 29, "magnetic_order": "none"}, "notes_on_the_results": {"notes": ["Within 1.5 eV of the Fermi level the density of states, per eV and atom and averaged over about 0.1 eV, is highest (0.46) at −0.65 eV. Within 1.5 eV of the Fermi level it is lowest (0.19) at +1.20 eV."]}, "run_times": {"this_property": ["Our DFT code, r²SCAN single point with density of states, 2 runs (12 atoms, 252 k-points, 1,573-point k-mesh for the density of states): 29 to 30 s each on 16 vCPUs (AMD EPYC).", "Of these, the runs added for the analysis of the shells (methods run: r²SCAN) used 8.0 vCPU-minutes.", "Of these, the runs added for the analysis of the Fermi level (methods run: r²SCAN) used 7.7 vCPU-minutes.", "A calculation may also rest on runs that weren't added for it."]}}